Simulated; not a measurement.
{"formula": "CsLuSe2", "space_group": "P6_3/mmc", "property": "spin–orbit splittings at the band edges", "method": {"name": "r²SCAN with spin–orbit coupling", "program": "dft", "known_error": "In our tests on 11 semiconductors with no atom heavier than tellurium, r²SCAN's split-off energies were typically 5% under the measured ones (in Carrier and Wei, arXiv:cond-mat/0403409), while its gaps are usually too narrow, and its spin splittings have had only one test against measurement (Sakano et al., arXiv:1205.3005)."}, "notes": ["The bands, and so the gap, were made self-consistent with spin–orbit coupling, with no atom moved.", "The crystal has an inversion, which with time reversal keeps every level twofold, so no band's spins are split.", "The remaining notes are on the crystal's structure and ground state.", "The gap in r²SCAN+rVV10 is typically 20 to 30% too narrow, by our tests."], "values": {"r²SCAN_gap_without_the_coupling_eV": 2.18, "r²SCAN_gap_with_the_coupling_eV": 2.03, "valence_top_at": "Γ", "conduction_bottom_at": "M", "valence_spin_splitting_meV": 0, "valence_spin_splitting_coefficient_α_eV_Å": 0, "conduction_spin_splitting_meV": 0, "conduction_spin_splitting_coefficient_α_eV_Å": 0}, "structure": {"cell": {"a": 4.127, "c": 16.556}, "sites": [["Cs", "2c", "1/3", "2/3", 0.25], ["Lu", "2a", 0, 0, 0], ["Se", "4f", "1/3", "2/3", 0.5921]], "relaxed_in": "r²SCAN+rVV10", "starting_structure": "a calculated one, made by putting other elements into a structure from the Materials Project or the Crystallography Open Database and relaxing it with the learned potential PET-OMat"}, "ground_state": {"method": "r²SCAN+rVV10", "program": "dft", "energy_above_hull_meV_per_atom": 0, "magnetic_order": "none"}, "notes_on_the_results": {"notes": ["Without the coupling, neither edge is a threefold level that lies clear of the other bands, so no split-off energy is given."]}, "run_times": {"this_property": ["r²SCAN single point, 2 runs (8 atoms): 12 s (72 k-points) and 15 s (243 k-points) on 4 vCPUs (Intel Xeon).", "r²SCAN single point with band energies, 2 runs (8 atoms, 72 k-points): 11 s (bands at 8 k-points) and 21 s (bands at 47 k-points) on 4 vCPUs (Intel Xeon).", "r²SCAN+SOC single point with band energies (8 atoms, 72 k-points, with a search for the band edges over many further k-points): 11 s on 16 vCPUs (Intel Xeon).", "Together these used 6.9 vCPU-minutes."]}}